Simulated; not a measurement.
{"formula": "MnPtAu2", "space_group": "I4/mmm", "property": "plasma frequency and Fermi velocity", "method": {"name": "r²SCAN", "program": "The DFT code and BoltzTraP2 26.3.1", "known_error": "In our tests on 28 metals, its plasma frequencies missed the measured ones by 13% in the median and were mostly too high, most of all in the magnets Fe and FeSn, at 1.7 and 2.6 times the measured."}, "notes": ["BoltzTraP2 interpolated the bands from 540 irreducible k-points. The sums over the Fermi surface are at 300 K, without spin–orbit coupling. The plasma frequency is Drude's, unscreened. All electrons are taken to have one mean free path λ, which isn't calculated. Correlations that make electrons heavier are left out.", "These are the figures of the magnetic order that is given, and can change much with that order.", "The remaining notes are on the crystal's structure and ground state.", "r²SCAN can give a metal moments that are too large, or that the real one lacks, and can choose the wrong order."], "structure": {"cell": {"a": 4.035, "c": 16.072}, "sites": [["Mn", "4e", 0, 0, 0.1375], ["Pt", "4d", 0, 0.5, 0.25], ["Au", "4c", 0, 0.5, 0], ["Au", "4e", 0, 0, 0.3743]], "relaxed_in": "r²SCAN", "starting_structure": "a calculated one from the Alexandria database"}, "values": {"plasma_frequency_eV": 4.7, "rms_fermi_velocity_1e5_m_per_s": 6.35, "resistivity_times_mean_free_path_1e-16_ohm_m2": 15.1, "lowest_plasma_frequency_eV": 4.44, "highest_plasma_frequency_eV": 4.83, "resistivity_times_mean_free_path_along_best_axis_1e-16_ohm_m2": 14.8, "resistivity_times_mean_free_path_along_worst_axis_1e-16_ohm_m2": 15.9}, "ground_state": {"method": "r²SCAN", "program": "dft", "energy_above_hull_meV_per_atom": 49, "magnetic_order": "antiferromagnetic"}, "notes_on_the_results": {"notes": ["The plasma frequency is 4.83 eV in the ab plane and 4.44 along c, with a root mean square of 4.70. On their own k-mesh, these sums have 0.34 states per eV and atom at the Fermi level.", "The resistivity times λ is 14.8 × 10⁻¹⁶ Ω m² in the ab plane and 15.9 along c, with a harmonic mean of 15.1."]}, "run_times": {"this_property": ["r²SCAN single point with band energies, 8 runs (16 atoms, 324 k-points, spin-polarised): from 27 s (bands at 40 k-points) to 95 s (bands at 320 k-points) on 16 vCPUs (AMD EPYC), summing to 8.2 min.", "BoltzTraP2, band interpolation and Boltzmann transport, 4 runs (16 atoms, 16 bands): from 6 s (40 irreducible k-points) to 11 s (540 irreducible k-points) on 4 vCPUs, summing to 33 s.", "Together these used 2.2 vCPU-hours."]}}